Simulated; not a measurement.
{"formula": "CuAu3Te2", "space_group": "R-3m", "property": "band gap under pressure", "method": {"name": "r²SCAN+rVV10, from cells of slightly less and more volume with the shape and atoms relaxed, at 0 K", "program": "dft", "known_error": "In our tests of r²SCAN on nine mostly stiff crystals without moments, the gap's dE/d ln V was on average 1.0 eV from the measured one and its dE/dP 7 meV per GPa, though a soft crystal's error per GPa can be many times that."}, "notes": ["The slopes leave out spin–orbit coupling, which can change them.", "The remaining notes are on the crystal's structure and ground state.", "r²SCAN+rVV10 puts Cu's and Ag's filled d levels too high, so such a compound's gap is typically 0.6 to 1.1 eV too narrow, and can close.", "With spin–orbit coupling a gap in r²SCAN+rVV10 is usually too narrow, so it needn't be nearer the real one than the gap without."], "caution": "Some of these results are doubtful; see the notes after them.", "values": {"gap_slope_with_pressure_meV_per_GPa": -81.7, "gap_slope_with_log_volume_eV": 2.94, "least_direct_gap_slope_with_log_volume_eV": 4.01, "hydrostatic_bulk_modulus_GPa": 36.0}, "structure": {"cell": {"a": 7.945, "c": 8.833}, "sites": [["Cu", "3a", 0, 0, 0], ["Au", "9d", 0.5, 0, 0.5], ["Te", "6c", 0, 0, 0.3023]], "relaxed_in": "r²SCAN+rVV10", "starting_structure": "a calculated one from the Open Quantum Materials Database"}, "ground_state": {"method": "r²SCAN+rVV10", "program": "dft", "energy_above_hull_meV_per_atom": 88, "band_gap_eV": 1.01, "band_gap_with_spin_orbit_eV": 0.79, "magnetic_order": "none"}, "notes_on_the_results": {"notes": ["With 2% less and more volume (steps of 0.02 in ln V), and the shape and atoms relaxed, the pressure changes by +0.76 and −0.68 GPa, which is a bulk modulus of 36.0 GPa. Each 1% of volume changes a by 0.40% and c by 0.19%.", "The r²SCAN+rVV10 gap changes by −57 meV when squeezed and by +61 meV when stretched, so dE/d ln V is 2.94 eV and dE/dP is −81.7 meV per GPa.", "The least direct gap changes by −77 meV when squeezed and by +83 meV when stretched, so its dE/d ln V is 4.01 eV and its dE/dP is −111.6 meV per GPa.", "Its elastic constants didn't settle whether the structure is mechanically stable, and these results are for it with its symmetry kept."]}, "run_times": {"this_property": ["r²SCAN+rVV10 relaxation in a fixed cell, 7 runs (6 atoms, 250 k-points): from 7 s to 10 s (both of those: 3 steps) on 16 vCPUs (AMD EPYC), summing to 53 s.", "r²SCAN+rVV10 single point with band energies, 3 runs (6 atoms, bands at 24 k-points): from 7 s (54 k-points) to 10 s (175 k-points) on 4 vCPUs (AMD EPYC), summing to 24 s.", "Together these used 16 vCPU-minutes."]}}